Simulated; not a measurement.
{"formula": "Mn2ScZrS6", "space_group": "R3", "property": "electric field gradients and quadrupole couplings", "method": {"name": "r²SCAN", "program": "dft", "known_error": "In our tests on 74 crystals, none a known magnet or with a U, 83 quadrupole couplings lay typically 10% from the measured ones, but small ones can be far off, and in four salts with nearly degenerate d orbitals Fe's Mössbauer splittings were mostly 1.6 to 3 times too large."}, "notes": ["The gradients are for atoms at rest. Vzz is the tensor's principal value of largest size. A coupling is the size of eQVzz/h, for the isotope's tabulated quadrupole moment Q (Stone, IAEA, INDC(NDS)-0833, 2021). A site's number counts its element's sites in the structure's order.", "The gradients are those of the magnetic state, whose order, uneven filling of the orbitals or slight distortion can give a site a gradient or an asymmetry that the structure's symmetry forbids. Where it makes a site's atoms differ, the largest is given. An NQR line leaves out the hyperfine field of that order, which would split it.", "The remaining notes are on the crystal's structure and ground state.", "Without a U, r²SCAN can turn an insulating sulfide or selenide with moments into a metal, as r²SCAN did GaV₄S₈ in our tests, though most such metals had no gap in HSE06 either.", "r²SCAN can give a metal moments that are too large, or that the real one lacks, and can choose the wrong order."], "caution": "The crystal's structure or ground state is in some doubt; see the notes after the results.", "values": {"sites": {"Mn1": {"Vzz_1e21_V_per_m2": -0.6, "asymmetry": 0.0, "isotope": "55Mn", "quadrupole_coupling_size_MHz": 4.76, "highest_NQR_line_MHz": 1.43}, "Mn2": {"Vzz_1e21_V_per_m2": -0.39, "asymmetry": 0.0, "isotope": "55Mn", "quadrupole_coupling_size_MHz": 3.11, "highest_NQR_line_MHz": 0.934}, "Sc": {"Vzz_1e21_V_per_m2": 0.23, "asymmetry": 0.0, "Vzz_axis": "along c", "isotope": "45Sc", "quadrupole_coupling_size_MHz": 1.23, "highest_NQR_line_MHz": 0.263}, "Zr": {"Vzz_1e21_V_per_m2": 0.32, "asymmetry": 0.0, "isotope": "91Zr", "quadrupole_coupling_size_MHz": 1.35, "highest_NQR_line_MHz": 0.406}, "S1": {"Vzz_1e21_V_per_m2": 6.53, "asymmetry": 0.66, "isotope": "33S", "quadrupole_coupling_size_MHz": 11.0, "highest_NQR_line_MHz": 5.86}, "S2": {"Vzz_1e21_V_per_m2": 6.32, "asymmetry": 0.55, "isotope": "33S", "quadrupole_coupling_size_MHz": 10.6, "highest_NQR_line_MHz": 5.56}}}, "structure": {"cell": {"a": 6.334, "c": 17.401}, "sites": [["Mn", "3a", 0, 0, 0], ["Mn", "3a", 0, 0, 0.4997], ["Sc", "3a", 0, 0, 0.1899], ["Zr", "3a", 0, 0, 0.689], ["S", "9b", 0.0149, 0.3626, 0.2592], ["S", "9b", 0.0088, 0.6919, 0.093]], "relaxed_in": "r²SCAN", "starting_structure": "a calculated one from the Alexandria database"}, "ground_state": {"method": "r²SCAN", "program": "dft", "energy_above_hull_meV_per_atom": 90, "magnetic_order": "ferromagnetic"}, "notes_on_the_results": {"notes": ["At Mn1, Mn2, Zr, S1 and S2, a coarser mesh of k-points may change the gradient by up to a quarter, or by 0.04 × 10²¹ V/m² where it is small.", "The remaining notes are on the crystal's structure and ground state.", "The Mn ions lie on a symmetry axis and, by a rough count from the net moment, may have their d level partly filled, and no run started from a Jahn–Teller distortion that alternates from ion to ion. So r²SCAN could have missed a gap that needs such a distortion, or an order of the orbitals or charges."]}, "run_times": {"this_property": ["r²SCAN single point with electric field gradients, 2 runs (10 atoms, spin-polarised): 58 s (10×10×10 k-mesh) and 2.0 min (13×13×13 k-mesh) on 16 vCPUs (AMD EPYC)."]}}